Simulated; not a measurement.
{"formula": "Sc3IrCu2", "space_group": "P-3m1", "property": "Bader charges", "method": {"name": "r²SCAN, with Bader's analysis of the density", "program": "our DFT code", "known_error": "In our tests on over 100 crystals, our DFT code's and VASP's mean charges of an element differed by 0.01 e in the median, and by about 0.3 e at most, in perchlorates, where our DFT code's match a calculation with all the electrons."}, "notes": ["Sites are numbered by element in the order of the structure's list, and are given only where an element's atoms differ by 0.05 e or more.", "A Bader charge is not an oxidation state: in a salt it's usually smaller, and in an alloy it also counts how the atoms share the space.", "Our own script averages the atoms' charges, and gives any maximum of the density on a bond between two like atoms of a non-metal or metalloid to those atoms.", "Electrons between the atoms, as in an electride, count as an atom's unless the density has a maximum there.", "The values leave out spin–orbit coupling."], "values": {"mean_charges_e": {"Sc": 1.55, "Ir": -2.35, "Cu": -1.15}, "charges_of_unlike_sites_e": {"Sc1": 1.55, "Sc2": 1.57, "Sc3": 1.52, "Cu1": -0.83, "Cu2": -1.42, "Cu3": -1.17}, "mean_basin_volumes_Å3": {"Sc": 10.8, "Ir": 28.5, "Cu": 20.0}}, "structure": {"cell": {"a": 4.561, "c": 11.196}, "sites": [["Sc", "2c", 0, 0, 0.2476], ["Sc", "2d", "1/3", "2/3", 0.0833], ["Sc", "2d", "1/3", "2/3", 0.586], ["Ir", "2d", "1/3", "2/3", 0.8338], ["Cu", "1a", 0, 0, 0], ["Cu", "1b", 0, 0, 0.5], ["Cu", "2d", "1/3", "2/3", 0.3335]], "relaxed_in": "r²SCAN", "starting_structure": "a calculated one from the Alexandria database"}, "ground_state": {"method": "r²SCAN", "program": "our DFT code", "energy_above_hull_meV_per_atom": 0, "magnetic_order": "none"}, "run_times": {"this_property": ["Our DFT code, r²SCAN single point with Bader charges (12 atoms, 605 k-points): 50 s on 4 vCPUs (AMD EPYC)."]}}